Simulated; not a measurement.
{"formula": "Cu2UO2(PO4)2", "space_group": "C2/m", "property": "dielectric response", "method": {"name": "r²SCAN finite displacements for the vibrations and the Born charges, by forces and Berry phases, and HSE06 perturbation theory for the electronic permittivity, at 0 K, in its magnetic order", "program": "dft", "known_error": "In our tests of this method on magnetic insulators in which HSE06 gave a value, most of them with a U, the electronic permittivity was typically 5% from the measured one (12 crystals, whose mean errors reached 10%), and the static one typically 7% (15, many measured at room temperature, whose mean errors reached 21%)."}, "notes": ["Perturbation theory here doesn't take r²SCAN with spin, so the electronic permittivity is HSE06's, on the same structure.", "The indices and the reflectance, at normal incidence, hold well below the gap and above the vibrations, and the polarisability is by Clausius and Mossotti's relation. A single permittivity is a mean over directions, and the single index and the reflectance follow from the mean electronic permittivity. The principal indices are listed lowest first, and the birefringence is their spread.", "Tensors have x along a and y in the plane of a and b, and a Born tensor is that of the atom at its site's listed position, with a row for each direction of the field. An element's sites are numbered in the structure's order.", "The listed frequencies are harmonic, at Γ and transverse, with each degenerate set given once. Stability away from Γ wasn't calculated.", "The values leave out spin–orbit coupling.", "The remaining notes are on the crystal's structure and ground state.", "r²SCAN can choose the wrong magnetic order, or give one to a crystal that really has none."], "caution": "The crystal's structure or ground state is in some doubt; see the notes after the results.", "values": {"static_permittivity": 7.22, "electronic_permittivity": 3.14, "ionic_permittivity": 4.07, "refractive_index": 1.77, "principal_refractive_indices": [1.726, 1.765, 1.825], "birefringence": 0.099, "reflectance_below_the_gap": 0.078, "electronic_polarisability_Å3_per_formula_unit": 19.5, "static_permittivity_tensor": [[8.24, 0, 0.42], [0, 7.21, 0], [0.42, 0, 6.2]], "electronic_permittivity_tensor": [[3.02, 0, 0.06], [0, 3.33, 0], [0.06, 0, 3.08]], "born_charges_e": [{"site": "Cu", "mean": 2.12, "tensor": [[1.71, -0.25, -0.1], [-0.27, 2.48, -0.08], [0.08, 0.21, 2.18]]}, {"site": "U", "mean": 5.65, "tensor": [[5.81, 0, 0.81], [0, 6.02, 0], [0.91, 0, 5.13]]}, {"site": "P", "mean": 4.39, "tensor": [[4.46, 0, -0.06], [0, 4.3, 0], [-0.55, 0, 4.42]]}, {"site": "O1", "mean": -1.52, "tensor": [[-1.51, 0, -1.17], [0, -0.78, 0], [-1.02, 0, -2.26]]}, {"site": "O2", "mean": -1.78, "tensor": [[-1.05, 0, -0.52], [0, -1.53, 0], [-0.45, 0, -2.76]]}, {"site": "O3", "mean": -1.89, "tensor": [[-2.19, 0, 1.1], [0, -1.54, 0], [1.15, 0, -1.95]]}, {"site": "O4", "mean": -2.08, "tensor": [[-2.17, -1.38, 0.17], [-1.52, -2.97, 0.13], [0.17, 0.02, -1.1]]}], "infrared_active_frequencies_cm-1": [62, 74, 118, 123, 159, 178, 186, 218, 249, 270, 279, 305, 318, 373, 382, 529, 536, 561, 633, 846, 923, 976, 1044, 1084], "permittivity_that_each_adds": [0.06, 0.08, 0.43, 0.0, 0.16, 0.14, 0.06, 0.69, 0.24, 0.07, 0.0, 0.27, 0.31, 0.44, 0.0, 0.01, 0.05, 0.05, 0.05, 0.19, 0.26, 0.08, 0.15, 0.27], "other_optical_frequencies_cm-1": [87, 110, 142, 165, 241, 252, 261, 340, 367, 455, 524, 567, 643, 770, 910, 991, 1072, 1127], "highest_polar_longitudinal_frequency_cm-1": 1216}, "structure": {"cell": {"a": 14.124, "b": 5.775, "c": 5.036, "beta": 107.42}, "sites": [["Cu", "4e", 0.25, 0.25, 0], ["U", "2c", 0, 0, 0.5], ["P", "4i", 0.3502, 0, 0.5822], ["O", "4i", 0.0928, 0, 0.8365], ["O", "4i", 0.2796, 0, 0.276], ["O", "4i", 0.284, 0, 0.7806], ["O", "8j", 0.0878, 0.2815, 0.3671]], "relaxed_in": "r²SCAN", "starting_structure": "a calculated one from the Materials Project"}, "ground_state": {"method": "r²SCAN", "program": "dft", "energy_above_hull_meV_per_atom": 0, "magnetic_order": "antiferromagnetic"}, "notes_on_the_results": {"notes": ["Of the 4.07 that the ions add to the mean permittivity, 0.69 comes from the vibration at 218 cm⁻¹ (kinetic energy 55% O and 32% U), 0.44 from that at 373 cm⁻¹ (50% O, 25% Cu and 19% P) and 0.43 from that at 118 cm⁻¹ (60% Cu, 25% U and 14% O). The polar vibrations' mean frequency, weighted by what each adds and taken over inverse squares, is 213 cm⁻¹. That leaves out those under 74 cm⁻¹, which together add only 0.06.", "The lowest optical vibration's kinetic energy is 76% Cu and 16% O, and the highest one's 72% O and 28% P.", "The structure's symmetry forbids piezoelectricity.", "For comparison, the crystal was relaxed again and calculated wholly in PBEsol, with a U of 7 eV on Cu. Its volume there is 0.3% smaller. Its gap on the k-mesh is then 1.74 eV. That gives a mean electronic permittivity of 3.89 and a static one of 8.77, with the lowest vibration at 46 cm⁻¹. That relaxation, and any run in PBEsol with phonons or Berry phases, count in this record's times, but not in its values.", "The remaining notes are on the crystal's structure and ground state.", "Without a U, the gap in r²SCAN of a compound with moments on an open d shell can be several times too narrow."]}, "run_times": {"this_property": ["r²SCAN finite-difference Γ-point phonons with their ground state (30 atoms, 36 k-points, spin-polarised): 51 min on 16 vCPUs (AMD EPYC).", "r²SCAN single point with Berry-phase polarisation, 28 runs (30 atoms, 75 k-points, spin-polarised): 2.2 to 6.0 min each on 16 vCPUs, summing to 1.9 h.", "HSE06 single point (30 atoms, 15 k-points, spin-polarised): 6.3 min on 16 vCPUs (AMD EPYC).", "HSE06 DFPT permittivity and Born charges with their ground state (30 atoms, 15 k-points, spin-polarised): 27 min on 32 vCPUs (AMD EPYC).", "PBEsol+U single point, 2 runs (30 atoms, 30 k-points, spin-polarised): 45 to 57 s each on 4 vCPUs (AMD EPYC).", "PBEsol+U single point (30 atoms, 120 k-points, spin-polarised): 50 s on 16 vCPUs (AMD EPYC).", "PBEsol+U search for the lowest filling of the orbitals (30 atoms, 9 k-points, spin-polarised, light settings): 13 s on 4 vCPUs (AMD EPYC).", "PBEsol+U relaxation (30 atoms, 30 k-points, spin-polarised, 10 steps): 2.1 min on 16 vCPUs (AMD EPYC).", "PBEsol+U single point with band energies, 3 runs (30 atoms, 120 k-points, spin-polarised): from 42 s (bands at 15 k-points) to 65 s (bands at 80 k-points) on 16 vCPUs (AMD EPYC), summing to 2.5 min.", "PBEsol+U DFPT Γ-point phonons, permittivity and Born charges with their ground state (30 atoms, 36 k-points, 48-point k-mesh for the field's response in a reduced basis, spin-polarised): 50 min on 16 vCPUs (AMD EPYC).", "Together these used 76 vCPU-hours."]}}